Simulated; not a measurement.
{"formula": "NbV2Pt", "space_group": "P4_2/mmc", "property": "magnetic ground state among collinear orders", "method": {"name": "r²SCAN", "program": "dft", "known_error": "On metals of V to Ni other than oxides and halides in our tests, it told rightly whether a magnet has a net moment or is an antiferromagnet in 82 of 96, made strong magnets' net moments 14% too large on average, and gave moments to 13 of 22 that have no magnetic order. Its competing phases and elements may have used any of our builds. Put on one zero, their energies agreed within 0.13 meV per atom in nine of ten, but about one magnetic run in fifty ended in another state."}, "notes": ["The moments are spins alone, and a site's is that within a sphere whose radius is about 0.4 of its atom's shortest bond.", "The values with spin–orbit coupling rest on a further run, with no atom moved and the spins started along c. All the others leave it out.", "Plain r²SCAN's moments in the antiferromagnetic metals that we tested were about right where the measured ones are large, but 1 to 2 μB too high where those are about 2 μB or less. Plain r²SCAN also gives moments, small or large, to many metals that have no magnetic order."], "caution": "Some of these results are doubtful; see the notes after them.", "structure": {"cell": {"a": 4.929, "c": 5.013}, "sites": [["Nb", "2e", 0, 0, 0.25], ["V", "4k", 0.251, 0.5, 0.5], ["Pt", "2c", 0, 0.5, 0]], "relaxed_in": "r²SCAN", "starting_structure": "a calculated one from the Open Quantum Materials Database"}, "values": {"magnetic_order": "antiferromagnetic", "kind_of_order_is_decided_in_this_method": true, "net_moment_μB_per_formula_unit": 0.0, "site_moments_μB": {"V": [1.13, -1.13]}, "with_spin_orbit": {"sizes_of_spin_moments_μB": {"V": 1.11}}, "without_it_on_the_same_k_points": {"sizes_of_spin_moments_μB": {"V": 1.13}}, "list_of_orders": [{"order": "the ground state's order (spins opposed in all of the V–V pairs at 2.43 Å, all at 2.48 Å, half at 3.03 Å and none at 5.00 Å)", "energy_meV_per_magnetic_atom": -58}, {"order": "spins opposed in all of the V–V pairs at 2.43 Å, all at 2.48 Å and none at 5.00 Å (1.2 μB on only half of the V)", "energy_meV_per_magnetic_atom": -42}, {"order": "spins opposed in all of the V–V pairs at 2.43 Å, all at 2.48 Å, half at 3.03 Å and all at 5.00 Å", "energy_meV_per_magnetic_atom": -40}, {"order": "spins opposed in none of the V–V pairs at 2.43 Å, all at 2.48 Å, none at 3.03 Å and none at 5.00 Å (0.8 μB on V)", "energy_meV_per_magnetic_atom": -17.9}, {"order": "parallel spins (0.4 μB on V)", "energy_meV_per_magnetic_atom": 0}]}, "ground_state": {"method": "r²SCAN", "program": "dft", "energy_above_hull_meV_per_atom": 45}, "notes_on_the_results": {"notes": ["By their coarse meshes of k-points, the list's energies can be several meV off.", "Spins are opposed in all of the V–V pairs at 2.45 Å and in all at 2.47 Å. The spins form alternating (110) layers, 1.7 Å apart.", "This is the lowest state found from 13 collinear starts. The list's distances and energies, per V, are from rougher runs with fewer k-points, on the structure relaxed from parallel spins. With the two compared states relaxed and with the full k-points, this state lies 61 meV per V below parallel spins. The list leaves out further states, from −7.5 up."]}}